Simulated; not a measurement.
{"material": "amorphous Ge₄₄Sb₁₄Se₂₉Te₁₃", "nominal_atomic_percent": {"Ge": 44.0, "Sb": 14.0, "Se": 29.0, "Te": 13.0}, "how_its_cells_were_made": "A learned potential (a NEP) cooled 6 melts of about 100 atoms (starting temperature 1200 K) at 0.7 K/ps, under 0.3 GPa, and another, PET-MAD, annealed them. VASP, in r²SCAN+rVV10 without spin, then relaxed each glass's atoms and volume at 0 K. The melts were cooled under a load, which was chosen to bring six trial glasses near their measured densities. So fast a quench leaves more disorder than a real glass has, and the composition may really crystallise or unmix.", "cell": "Number 4 of 6. One cell's values scatter about the glass's.", "atoms_in_the_cell": {"Ge": 44, "Sb": 14, "Se": 29, "Te": 13}, "structure": {"method": "A learned potential's quench, last relaxed in r²SCAN+rVV10 by our DFT code.", "cubic_cell_side_angstrom": 14.165, "positions_angstrom": {"Ge": [[12.21, 5.58, 8.2], [12.74, 7.39, 11.79], [8.92, 2.27, 2.13], [11.17, 1.62, 2.91], [14.16, 7.32, 2.3], [9.09, 4.3, 0.78], [9.41, 6.89, 6.43], [8.87, 5.38, 11.2], [8.81, 1.09, 7.91], [11.53, 0.73, 5.26], [6.29, 12.55, 2.3], [0.77, 4.68, 10.78], [5.69, 12.48, 10.61], [0.93, 12.64, 11.8], [11.46, 4.73, 1.23], [9.2, 3.12, 6.52], [13.8, 8.6, 9.81], [4.56, 11.27, 13.04], [8.9, 7.27, 12.87], [1.73, 3.49, 5.15], [11.18, 8.08, 13.55], [10.59, 8.03, 3.43], [13.96, 0.8, 12.22], [9.03, 11.69, 3.64], [13.2, 2.9, 10.98], [1.84, 11.22, 9.79], [12.07, 1.97, 8.96], [12.67, 3.74, 13.34], [0.32, 6.37, 8.96], [5.95, 6.09, 10.62], [12.59, 0.63, 1.06], [3.89, 5.94, 3.39], [11.87, 7.06, 1.48], [8.75, 8.36, 9.24], [6.69, 0.37, 9.07], [4.06, 12.35, 5.35], [4.91, 10.35, 2.76], [7.92, 0.12, 1.21], [4.0, 2.54, 9.45], [0.89, 0.25, 7.2], [1.88, 6.02, 5.04], [3.2, 13.52, 7.36], [0.75, 9.44, 13.02], [12.76, 11.0, 1.8]], "Sb": [[2.38, 7.07, 7.45], [11.9, 3.15, 6.51], [5.82, 9.08, 6.29], [7.55, 6.49, 0.94], [10.87, 10.7, 14.02], [5.83, 1.28, 12.94], [4.34, 5.27, 8.55], [3.3, 1.6, 2.57], [13.44, 13.89, 9.25], [8.19, 5.13, 8.04], [12.24, 11.88, 7.59], [7.74, 9.67, 12.31], [13.43, 13.03, 5.22], [3.93, 6.28, 12.45]], "Se": [[6.04, 8.47, 3.8], [9.99, 13.18, 1.89], [4.08, 3.41, 4.3], [1.08, 1.51, 3.87], [7.96, 13.99, 12.89], [11.49, 7.72, 7.24], [2.88, 3.91, 11.7], [14.01, 7.16, 4.68], [6.48, 2.44, 10.46], [4.06, 11.62, 8.78], [12.37, 3.75, 3.17], [0.04, 5.72, 12.91], [1.99, 8.96, 10.69], [13.25, 11.05, 12.01], [2.86, 10.7, 4.2], [2.12, 11.47, 13.57], [5.04, 14.1, 3.87], [9.19, 3.46, 12.72], [6.26, 11.7, 5.99], [11.43, 5.66, 10.6], [9.19, 6.13, 4.22], [4.7, 13.13, 0.52], [11.75, 0.16, 13.02], [8.45, 9.14, 6.75], [0.58, 9.63, 1.85], [14.07, 13.0, 1.67], [10.0, 1.44, 9.95], [0.23, 2.19, 0.19], [9.79, 13.58, 6.4]], "Te": [[5.97, 5.69, 6.31], [8.96, 9.61, 1.82], [4.75, 9.04, 0.43], [3.76, 0.08, 11.35], [5.09, 1.21, 7.15], [9.61, 10.59, 10.38], [7.73, 2.41, 4.45], [6.09, 8.75, 10.14], [1.4, 2.81, 7.69], [11.72, 10.83, 4.25], [0.75, 10.7, 7.46], [5.49, 4.71, 0.04], [2.03, 5.89, 1.49]]}}, "density": {"method": "The volume that VASP's r²SCAN+rVV10 gave after the learned potential's quench.", "known_error": "It was about 4% under the measured density in 32 chalcogenide glasses and films.", "g_per_cm3": 5.17}, "thermal_conductivity": {"method": "Calculated by the harmonic theory of Allen and Feldman, in r²SCAN+rVV10 without spin, by our plane-wave PAW DFT code. That relaxed the cell's atoms again at its volume, to 0.003 eV/Å, and found its force constants by perturbation theory, at 300 eV and Γ. They were interpolated to 4×4×4 wavevectors. The long-ranged forces of the Born charges are left out in this cell, where the filled and empty levels at that k-point, which may be a defect's, lie within 0.5 eV, and the levels there are smeared by 0.05 eV. A mode's diffusivity sums its couplings to the others by the heat flux, and we gave that sum's delta function a Gaussian's standard deviation of 0.4 meV, which is four spacings of the lower half of the modes. The modes have Bose–Einstein statistics, and the structure is frozen at every temperature. Anharmonicity, the long free paths of sound waves, any electrons' heat and a film's interfaces are left out.", "known_error": "It usually reads low, and it failed its check on changes. For about 35 chalcogenide glasses and films at room temperature, it gave a median of about 0.75 of the measured value, and 0.6 to 1.15 for eight in ten. Most bulk selenides read about 0.7, as did Ge₂Sb₂Te₅, the best-measured film, while one laboratory's films and two Te-rich glasses mostly read high. It followed the changes among bulk Ge–Ga–Se glasses, but among like tellurides it did worse than assuming none. Other temperatures are unchecked, and many such glasses soften or crystallise below 600 K.", "at_300_k_w_per_m_k": 0.173, "along_x_y_and_z_at_300_k_w_per_m_k": [0.158, 0.177, 0.184], "by_temperature_w_per_m_k": {"100 K": 0.156, "150 K": 0.166, "200 K": 0.17, "250 K": 0.172, "300 K": 0.173, "400 K": 0.174, "500 K": 0.175, "600 K": 0.175}}, "run_times": ["r²SCAN+rVV10 relaxation, perturbation theory and Allen–Feldman sums in our DFT code (100 atoms): 1,004 s on 16 vCPUs (AMD EPYC)."]}